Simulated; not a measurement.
{"formula": "Mg2GaSn2", "space_group": "Cmc2_1", "property": "plasma frequency and Fermi velocity", "method": {"name": "r²SCAN", "program": "The DFT code and BoltzTraP2 26.3.1", "known_error": "In our tests on 28 metals, its plasma frequencies missed the measured ones by 13% in the median and were mostly too high, most of all in the magnets Fe and FeSn, at 1.7 and 2.6 times the measured."}, "notes": ["BoltzTraP2 interpolated the bands from 1089 irreducible k-points. The sums over the Fermi surface are at 300 K, without spin–orbit coupling. The plasma frequency is Drude's, unscreened. All electrons are taken to have one mean free path λ, which isn't calculated. Correlations that make electrons heavier are left out.", "The remaining notes are on the crystal's structure and ground state.", "r²SCAN puts grey tin, the reference for Sn, about 0.1 eV per atom too far below white tin, the metal (against the real difference in Mehl et al., arXiv:2010.07168). So a metal's formation energy can be about 0.1 eV too high for each Sn atom, as our fit to measured intermetallics also finds, with a wide scatter. That changes its energy above the hull only where elemental Sn is a competing phase."], "structure": {"cell": {"a": 4.573, "b": 16.399, "c": 6.116}, "sites": [["Mg", "4a", 0, 0.0976, 0], ["Mg", "4a", 0, 0.2989, 0.2315], ["Ga", "4a", 0, 0.102, 0.5089], ["Sn", "4a", 0, 0.3181, 0.7402], ["Sn", "4a", 0, 0.4958, 0.2645]], "relaxed_in": "r²SCAN", "starting_structure": "a calculated one from the Alexandria database"}, "values": {"plasma_frequency_eV": 5.07, "rms_fermi_velocity_1e5_m_per_s": 7.82, "resistivity_times_mean_free_path_1e-16_ohm_m2": 16.4, "lowest_plasma_frequency_eV": 3.72, "highest_plasma_frequency_eV": 5.96, "resistivity_times_mean_free_path_along_best_axis_1e-16_ohm_m2": 13.9, "resistivity_times_mean_free_path_along_worst_axis_1e-16_ohm_m2": 25.6}, "ground_state": {"method": "r²SCAN", "program": "dft", "energy_above_hull_meV_per_atom": 167, "magnetic_order": "none"}, "notes_on_the_results": {"notes": ["The plasma frequency is 5.96 eV along c, 5.26 along a and 3.72 along b, with a root mean square of 5.07. On their own k-mesh, these sums have 0.37 states per eV and atom at the Fermi level.", "The resistivity times λ is 13.9 × 10⁻¹⁶ Ω m² along a, 14.0 along c and 25.6 along b, with a harmonic mean of 16.4."]}, "run_times": {"this_property": ["r²SCAN single point with band energies, 7 runs (10 atoms, 200 k-points): from 12 s (bands at 70 k-points) to 41 s (bands at 1,089 k-points) on 16 vCPUs, summing to 3.0 min.", "BoltzTraP2, band interpolation and Boltzmann transport, 4 runs (10 atoms): from 7 s (6 bands, 70 irreducible k-points) to 14 s (7 bands, 1,089 irreducible k-points) on 4 vCPUs, summing to 42 s.", "Together these used 50 vCPU-minutes."]}}